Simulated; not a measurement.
{"formula": "Mg2Pd3Sn3", "space_group": "P6_3/mcm", "property": "Bader charges", "method": {"name": "r²SCAN, with Bader's analysis of the density", "program": "our DFT code", "known_error": "In our tests on over 100 crystals, our DFT code's and VASP's mean charges of an element differed by 0.01 e in the median, and by about 0.3 e at most, in perchlorates, where our DFT code's match a calculation with all the electrons."}, "notes": ["A Bader charge is not an oxidation state: in a salt it's usually smaller, and in an alloy it also counts how the atoms share the space.", "Our own script averages the atoms' charges, and gives any maximum of the density on a bond between two like atoms of a non-metal or metalloid to those atoms.", "Electrons between the atoms, as in an electride, count as an atom's unless the density has a maximum there.", "The values leave out spin–orbit coupling.", "The remaining notes are on the crystal's structure and ground state.", "r²SCAN puts grey tin, the reference for Sn, about 0.1 eV per atom too far below white tin, the metal (against the real difference in Mehl et al., arXiv:2010.07168). So a metal's formation energy can be about 0.1 eV too high for each Sn atom, as our fit to measured intermetallics also finds, with a wide scatter. That changes its energy above the hull only where elemental Sn is a competing phase."], "structure": {"cell": {"a": 7.927, "c": 5.771}, "sites": [["Mg", "4d", "1/3", "2/3", 0], ["Pd", "6g", 0.3778, 0, 0.25], ["Sn", "6g", 0.7181, 0, 0.25]], "relaxed_in": "r²SCAN", "starting_structure": "a calculated one from the Alexandria database"}, "values": {"mean_charges_e": {"Mg": 1.59, "Pd": -1.31, "Sn": 0.25}, "mean_basin_volumes_Å3": {"Mg": 6.0, "Pd": 24.5, "Sn": 23.9}}, "ground_state": {"method": "r²SCAN", "program": "our DFT code", "energy_above_hull_meV_per_atom": 103, "magnetic_order": "none"}, "run_times": {"this_property": ["Our DFT code, r²SCAN single point with Bader charges (16 atoms, 441 k-points): 10 s on 16 vCPUs (AMD EPYC)."]}}